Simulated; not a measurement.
{"formula": "NdRu4P12", "space_group": "Im-3", "property": "plasma frequency and Fermi velocity", "method": {"name": "r²SCAN", "program": "Our DFT code and BoltzTraP2 26.3.1", "known_error": "In our tests on 28 metals, its plasma frequencies missed the measured ones by 13% in the median and were mostly too high, most of all in the magnets Fe and FeSn, at 1.7 and 2.6 times the measured."}, "notes": ["BoltzTraP2 interpolated the bands from 57 irreducible k-points. The sums over the Fermi surface are at 300 K, without spin–orbit coupling. The plasma frequency is Drude's, unscreened. All electrons are taken to have one mean free path λ, which isn't calculated. Correlations that make electrons heavier are left out.", "The remaining notes are on the crystal's structure and ground state.", "Nd is calculated as trivalent, with its 4f electrons held in the core, so their moment and levels are left out. Its PAW file is pslibrary's, regenerated with an added f projector that was set by agreement with VASP."], "structure": {"cell": {"a": 8.072}, "sites": [["Nd", "2a", 0, 0, 0], ["Ru", "8c", 0.25, 0.25, 0.25], ["P", "24g", 0, 0.1434, 0.3578]], "relaxed_in": "r²SCAN", "starting_structure": "a calculated one from the Materials Project"}, "values": {"plasma_frequency_eV": 1.57, "rms_fermi_velocity_1e5_m_per_s": 2.21, "resistivity_times_mean_free_path_1e-16_ohm_m2": 52.4}, "ground_state": {"method": "r²SCAN", "program": "our DFT code", "energy_above_hull_meV_per_atom": 16, "magnetic_order_without_4f_moments": "none"}, "notes_on_the_results": {"notes": ["On their own k-mesh, these sums have 0.30 states per eV and atom at the Fermi level."]}, "run_times": {"this_property": ["Our DFT code, r²SCAN single point with band energies (17 atoms, 6×6×6 k-mesh, bands at 23 k-points): 14 s on 4 vCPUs (AMD EPYC).", "Our DFT code, r²SCAN single point with band energies, 2 runs (17 atoms, 6×6×6 k-mesh): 9 s (bands at 57 k-points) and 20 s (bands at 320 k-points) on 16 vCPUs (AMD EPYC).", "BoltzTraP2, band interpolation and Boltzmann transport, 2 runs (17 atoms, 4 bands): 4 s (23 irreducible k-points) and 4 s (57 irreducible k-points) on 4 vCPUs (Intel Xeon).", "Together these used 9.2 vCPU-minutes."]}}